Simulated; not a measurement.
{"formula": "Pd2AgSn8", "space_group": "C2/m", "property": "orbital make-up of the electronic states", "method": {"name": "r²SCAN, with Löwdin's projections of the states", "program": "our DFT code", "known_error": "In our tests on 61 crystals, our DFT code and VASP agreed within 0.05 eV on a centre and 1 point on a share nine times in ten, but another choice of orbitals often changes a share by 10 to 60% of itself, and typically moves a centre by 0.1 eV, or by 0.3 for an early metal's d and 0.7 for a metal's p."}, "notes": ["Our DFT code projects the states on free atoms' orbitals, made orthogonal by Löwdin's method, and our own script averages over energy, so counts and shares are approximate.", "A shell's centre is the mean energy of the middle 80% of its filled states, over all its element's atoms, and its marks are the means around their 10% and 90% points. Its count includes its share of the bonds, so a formally empty shell has one too.", "Energies are from the Fermi level, and states are counted down to −12 eV, or −17 for Sn 5s and Sn 5p. A shell may have gaps between its marks, so its centre is a mean and needn't be a level. Weight in a distant band can pull a mark far out, and the centre too.", "Densities of states are of both spins, and are converged to about 5%, except beside narrow peaks and in dips. Those at the Fermi level are averaged over about 0.1 eV, so beside a steep edge they take in its tail.", "The rest of the states lies in shells that aren't named, such as most elements' outer s, or in no orbital, as between the atoms. Most metals' empty p shells aren't projected on, so their neighbours' counts and shares take in part of that weight.", "These states are calculated without spin–orbit coupling, which would split Sn 5p.", "The remaining notes are on the crystal's structure and ground state.", "r²SCAN puts grey tin, the reference for Sn, about 0.1 eV per atom too far below white tin, the metal (against the real difference in Mehl et al., arXiv:2010.07168). So a metal's formation energy can be about 0.1 eV too high for each Sn atom, as our fit to measured intermetallics also finds, with a wide scatter. That changes its energy above the hull only where elemental Sn is a competing phase."], "values": {"filled_shells": {"Pd 4d": {"electrons_per_atom": 9.3, "centre_eV": -3.56, "lower_mark_eV": -5.1, "upper_mark_eV": -2.1}, "Ag 4d": {"electrons_per_atom": 9.8, "centre_eV": -4.91, "lower_mark_eV": -5.5, "upper_mark_eV": -4.1}, "Sn 5s": {"electrons_per_atom": 1.6, "centre_eV": -6.9, "lower_mark_eV": -9.8, "upper_mark_eV": -1.7}, "Sn 5p": {"electrons_per_atom": 2.4, "centre_eV": -3.19, "lower_mark_eV": -7.9, "upper_mark_eV": -0.6}}, "states_at_the_fermi_level_per_eV_per_atom": 0.41, "mean_states_per_eV_per_atom_in_ranges_from_the_fermi_level": {"−1.5 to 0 eV": 0.47, "−0.3 to 0 eV": 0.44, "0 to 0.3 eV": 0.36, "0 to 1.5 eV": 0.39}, "shares_at_the_fermi_level_percent": {"Sn 5p": 68, "Sn 5s": 17, "Pd 4d": 9, "Ag 4d": 1, "the rest": 6}, "states_at_the_fermi_level_per_eV_per_atom_of_its_element": {"Pd 4d": 0.2, "Ag 4d": 0.046, "Sn 5s": 0.094, "Sn 5p": 0.39}}, "structure": {"cell": {"a": 8.636, "b": 10.988, "c": 5.828, "beta": 104.03}, "sites": [["Pd", "4g", 0, 0.3127, 0], ["Ag", "2c", 0, 0, 0.5], ["Sn", "4h", 0, 0.2623, 0.5], ["Sn", "4i", 0.3271, 0, 0.7406], ["Sn", "8j", 0.2178, 0.1363, 0.1616]], "relaxed_in": "r²SCAN", "starting_structure": "a calculated one from the Alexandria database"}, "ground_state": {"method": "r²SCAN", "program": "our DFT code", "energy_above_hull_meV_per_atom": 136, "magnetic_order": "none"}, "notes_on_the_results": {"notes": ["Within 1.5 eV of the Fermi level the density of states, per eV and atom and averaged over about 0.1 eV, is highest (0.54) at −1.00 eV. Within 1.5 eV of the Fermi level it is lowest (0.36) at +0.20 eV."]}, "run_times": {"this_property": ["Our DFT code, r²SCAN single point with density of states (11 atoms, 252 k-points, 1,200-point k-mesh for the density of states): 54 s on 16 vCPUs (AMD EPYC)."]}}